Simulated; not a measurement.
{"formula": "PbIBr", "space_group": "Pnma", "property": "point defect", "of": {"defect": "La on Pb's site"}, "method": {"name": "HSE06 supercell at one k-point, with the atoms held where r²SCAN+rVV10 left them after a search in PBEsol, and corrected for its size", "program": "VASP 6.6.1, with our DFT code for the band gap and the permittivities, and pydefect 0.10.1 for the correction", "known_error": "Twenty donors' levels were 0.13 eV from measured ones on average, but the eight deeper than 0.1 eV were 0.3 off and the worst 1.2."}, "notes": ["Charges from +1 to −1 were calculated, in a supercell of 48 atoms whose images lie 12.4 Å apart. There, at one mean-value k-point, away from Γ, VASP relaxed ten defect structures with PBEsol, and then, with r²SCAN+rVV10, the best at each charge that the defect held. A relaxation stops, often at its first step in the second functional, once it is predicted to gain under 4 meV more in the first or 8 meV in the second, and that gain is counted. One that runs out of steps may have up to 50 meV left. The size correction (after Kumagai and Oba) uses a static permittivity of 22 to 60 by axis.", "Only the nearest neighbours are listed, so longer bonds may be left out.", "In such a compound of Pb, HSE06's gap may be too wide as well as too narrow, and the levels' depths err with it.", "The remaining notes are on the crystal's structure and ground state.", "Without spin–orbit coupling, the gap in r²SCAN+rVV10 of a halide of Tl or Pb is typically about 10% too narrow.", "With spin–orbit coupling a gap in r²SCAN+rVV10 is usually too narrow, so it needn't be nearer the real one than the gap without."], "caution": "Some of these results are doubtful; see the notes after them.", "values": {"host_band_gap_eV": 3.26, "stable_charges": null, "transition_levels": [{"charges": "+1/0", "above_valence_band_eV": null, "below_conduction_band_eV": null}]}, "structure": {"cell": {"a": 8.664, "b": 4.443, "c": 10.485}, "sites": [["Pb", "4c", 0.1639, 0.25, 0.1546], ["I", "4c", 0.0004, 0.25, 0.6708], ["Br", "4c", 0.3428, 0.25, 0.4464]], "relaxed_in": "r²SCAN+rVV10", "starting_structure": "a calculated one from the Materials Project"}, "ground_state": {"method": "r²SCAN+rVV10", "program": "our DFT code", "energy_above_hull_meV_per_atom": 0, "magnetic_order": "none"}, "notes_on_the_results": {"notes": ["VASP then ran HSE06 on two of the defect's structures and on the perfect cell, with the atoms held. Those are the states that were stable in r²SCAN or might become so, with any other spin that lay lowest in PBEsol but that neither of the two could hold, and the hybrid hasn't tested any other charge. The valence-band top is the perfect cell's highest level, moved by r²SCAN's step from its k-point to the true top, and the gap of 3.3 eV is HSE06's by our DFT code. These values leave out spin–orbit coupling, which narrows the ground state's gap by 0.75 eV.", "The study in r²SCAN has these doubts. At a charge of 0 the electron settles on La, whose empty 4f levels r²SCAN puts too low, so that charge's energy and levels aren't settled. The hybrid ran only on its structures, so a level beside a charge of 0 isn't settled here either.", "As the Fermi level rises through the gap, the defect's charge seems to go from +1 to 0. (+1/0) isn't settled: at a charge of 0, the study in r²SCAN, with self-interaction taken out, traps its electron, and the hybrid binds it less than that study does, and by under 0.6 eV if at all, on a structure from that study. It isn't known whether the defect can turn negative.", "Counting from the valence-band top, the study from r²SCAN+rVV10's energies, in the same gap, has (+1/0) at 2.75 eV. That study's energy at a charge of 0 isn't plain r²SCAN's, whose self-interaction tends to spread a carrier. The trapped electron's energy is taken from its orbital, as calculated in the same structure without that carrier. Not all of that study's levels are settled.", "At a charge of +1, it has 4 Br at 3.05 to 3.21 Å and 4 I at 3.29 to 3.42 Å, where Pb had 4 Br at 2.98 to 3.43 Å and 4 I at 3.21 to 3.66 Å.", "With self-interaction taken out, the study in r²SCAN traps an electron 0.51 eV from the conduction-band bottom, at a charge of 0. Methods can differ by half an eV or more on such a carrier, even on one structure.", "Where La has a partly filled d or f shell, its levels are less sure, since its structures and spins come from semilocal functionals, and a hybrid too can misplace such a shell. At a charge of −1 the extra electrons spread widely from each of the search's usual starting structures that settled in PBEsol, whose conduction band lies too low. A DX centre isn't ruled out.", "These further numbers aren't settled. A state at a charge of 0 isn't counted, since a carrier is bound less than in r²SCAN with its self-interaction taken out. If it is counted, then by HSE06's own states, at +1 and 0, (+1/0) lies 0.47 eV inside the conduction band.", "No starting structure put a second electron into the first one's distortion, so a state with two may lie lower than any here, which would deepen its level or add one."]}, "run_times": {"this_property": ["Our DFT code, r²SCAN single point, 2 runs (12 atoms): 7 s (45 k-points) and 16 s (108 k-points) on 4 vCPUs (AMD EPYC).", "Our DFT code, r²SCAN single point with band energies, 3 runs (12 atoms): from 15 s (45 k-points, bands at 64 k-points) to 43 s (72 k-points, bands at 4 k-points) on 4 vCPUs, summing to 81 s.", "Our DFT code, r²SCAN single point with band energies (12 atoms, 45 k-points, bands at 27 k-points): 3 s on one H100 GPU.", "Our DFT code, HSE06 single point with band energies (12 atoms, 45 k-points, bands at 7 k-points): 3.0 min on 16 vCPUs (Intel Xeon).", "Our DFT code, r²SCAN DFPT Γ-point phonons, permittivity and Born charges with their ground state (12 atoms, 45 k-points, 84-point k-mesh for the density and further k-points of its own for the field's response): 6 s on one H100 GPU.", "Our DFT code, r²SCAN DFPT Γ-point phonons with their ground state (12 atoms, 96 k-points): 46 s on 16 vCPUs (AMD EPYC).", "pydefect, finite-size charge corrections, 19 runs: 2 to 3 s each on 4 vCPUs, summing to 41 s.", "Its runs, timed or not, include those on the perfect crystal, and the semilocal search for the defect's structures."]}}